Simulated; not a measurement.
{"step": "Cu(cyclo[CCH2CH2CHCHCH2CH2CH])(hfac)* → Cu(hfac)* + cyclo[CCH2CH2CHCHCH2CH2CH]*", "abbreviations": {"hfac": "hexafluoroacetylacetonate, C5HO2F6"}, "face": "θ-CuAl₂(001)", "about": "Part of a network of reactions for the thermal atomic layer deposition of CuAl2 on itself. The slab was cut from the crystal at rev-vdW-DF2's lattice (a = 6.044, c = 4.870 Å), and is 7.1 Å thick, with its lowest 55% of atoms held and Al outermost. In rev-vdW-DF2 it had the lowest surface energy of 29 endings of 9 low-index faces that aren't polar, each in its smallest cell, at chemical potentials midway between those of the film's equilibria with its two neighbouring solids. In rev-vdW-DF2's tests of this slab with Cl, CO and an adatom, a finer k-mesh than the energies' moved an energy of adsorption by up to 0.07 eV (5.8%), a wider cell (where the site was the same) by 0.02 eV (1.8%), and more held layers by 0.10 eV (8.0%), where the percentages are of those energies' mean size. The film is taken to be this form of the crystal, though it may grow in another, or be amorphous.", "method": "Plane-wave PAW DFT in our DFT code. rev-vdW-DF2 made the structures and vibrations, from starts that learned potentials proposed, and r²SCAN+rVV10, optB88-vdW and RPBE are single points on those structures. optB88-vdW is close kin to rev-vdW-DF2, so their agreement shows little, and RPBE has no dispersion, so it binds large fragments too weakly. A star marks what is adsorbed. Each fragment is alone in its cell on a clean face, where a film that grows is crowded and rough. Energies are electronic, with no zero-point energy unless they say so. The slab is Al80Cu30, with its lowest 60 atoms held, in a cell of 1.83 nm² by 27.5 Å, with a dipole correction. Its k-mesh is 2×2 shifted for structures and 3×3 for energies, which are extrapolated from a Gaussian smearing of 0.2 eV. Each energy had a search for lower electronic states. rev-vdW-DF2's also tested for a magnet, and the other methods have spin only where it found one. Wavenumbers are with the slab held still, so by the reduced mass the stretch of a bond to one of its atoms is too low, by up to about half where that atom is much the lighter. Reactants and products are each at their lowest found, and apart, from runs that aren't among those timed here. Atoms count as bonded within 1.22 times the sum of their covalent radii plus 0.1 Å, and hollows of different stacking aren't told apart.", "search": "The learned potential PET-MAD began 32 scans, and refined the lowest, which it also tried at 24 other places. Another learned potential climbed from 32 copies of the lowest tops. DFT tried 3 of the lowest paths, and a lower one may exist. Moves between sites and conformers are taken to be faster than the step. One calculator jumped between all these structures, which is the likely cause of any warning on its trajectory's energy.", "known_errors": ["Against 15 barriers of small molecules on Ru, Rh, Ir and NiAl, derived from measurements (three are those of functionals that match molecular beams, one of them RPBE), the mean absolute error was 0.41 eV (46% of the mean size) in rev-vdW-DF2, 0.50 (55%) in r²SCAN+rVV10, 0.35 (39%) in optB88-vdW and 0.16 (18%) in RPBE. On average rev-vdW-DF2 put the 7 from the gas 0.56 eV (77%) too low, the 5 splittings on the surface 0.29 eV (31%) too low and the 3 recombinations 0.28 eV (22%) too high. In rev-vdW-DF2, 29 differences between them of over 0.2 eV (0.87 on average) were 58% off, and 86% had the right sign. So rev-vdW-DF2 missed our pass mark (0.2 eV and 25%, with differences under 50% off and 85% right in sign). RPBE met it. Trends between faces are barely tested. No measured case had a halogen, a precursor or a large ligand, or was on Mo or a silicide.", "In all 26 whole reactions that were checked against tabulated enthalpies (of metal halides, carbonyls and RuO₄), all four methods put the way from the gaseous precursor to the film too far uphill, by a mean 1.6 to 1.9 eV a molecule (47% to 57% of the mean size). Their spread doesn't show this error, and how it's shared among the steps is unknown.", "A random 162 steps were searched again on PET-MAD alone, about three times as hard and from another seed. In rev-vdW-DF2 its top was over 0.1 eV lower (about 14% of a typical barrier) in 24, and that much higher in 11. Only 10 of the lower ones were converged saddles that lead to the products, and those were at most 0.5 eV lower.", "As a test of the program alone, VASP made r²SCAN+rVV10 single points on the same structures for 1099 steps of smaller fragments without spin. Its barriers differed from our DFT code's by a mean 0.004 eV (0.6% of their mean size), and by at most 0.03."], "outcome": "The top is a saddle that was converged on DFT's forces, with a negative curvature along its mode. DFT relaxations from its two sides gave the structures before and after it. Those could stop at 0.05 eV/Å, so either may be a shelf and no true minimum.", "top_above_the_reactants_eV": {"rev-vdW-DF2": 1.08, "r²SCAN+rVV10": 1.23, "optB88-vdW": 1.01, "RPBE": 1.11, "range": "0.22 eV, 20% of their mean size (0.22 eV without RPBE)"}, "reaction_energy_eV": {"rev-vdW-DF2": -0.54, "r²SCAN+rVV10": -0.46, "optB88-vdW": -0.49, "RPBE": -0.57, "range": "0.11 eV, 21% of their mean size (0.08 eV without RPBE)", "signs": "agree"}, "rates": {"about": "By transition-state theory, at kT/h over the highest in free energy of the top and the two sides, with no tunnelling, diffusion or count of equivalent paths. Where two fragments meet, a constant is per site, and is to be multiplied by both coverages. The adsorbate's atoms vibrate harmonically on a rigid slab, with imaginary modes and those under 50 cm⁻¹ raised to that, which understates the entropy of what is loosely bound.", "°C": [200, 300, 400], "forward": {"rev-vdW-DF2_zero_point_change_to_the_top_eV": -0.03, "rev-vdW-DF2_prefactor_over_the_top_at_300_°C_per_s": "4.7e+12", "log10_rate_constant_per_s": {"rev-vdW-DF2": [1.5, 3.4, 4.8], "r²SCAN+rVV10": [-0.1, 2.1, 3.7], "optB88-vdW": [2.2, 4.0, 5.3], "RPBE": [1.1, 3.1, 4.6], "range": [2.3, 1.9, 1.6], "range_without_RPBE": [2.3, 1.9, 1.6]}}, "backward": {"rev-vdW-DF2_zero_point_change_to_the_top_eV": 0.05, "rev-vdW-DF2_prefactor_over_the_top_at_300_°C_per_s": "9.8e+12", "log10_rate_constant_per_s": {"rev-vdW-DF2": [-4.8, -1.7, 0.5], "r²SCAN+rVV10": [-5.6, -2.3, 0.0], "optB88-vdW": [-3.5, -0.6, 1.4], "RPBE": [-5.5, -2.3, 0.0], "range": [2.1, 1.7, 1.4], "range_without_RPBE": [2.1, 1.7, 1.4]}}}, "in_rev-vdW-DF2": {"apart": {"Cu(cyclo[CCH2CH2CHCHCH2CH2CH])(hfac)*": "Cu to 3 Al; C to 1 Al (×2); O to 2 Al; O to 1 Al", "Cu(hfac)*": "Cu to 3 Al and 1 Cu; O to 1 Al; C to 1 Al; O to 2 Al", "cyclo[CCH2CH2CHCHCH2CH2CH]*": "C to 2 Al; C to 1 Al"}, "along_the_path": {"before": {"eV_against_the_top_on_the_structures_mesh": -0.87, "parting_Cu1–C13_Å": 2.2, "bonded": "Cu to 3 Al; C to 1 Al (×2); O to 2 Al; O to 1 Al"}, "top": {"eV_against_the_top_on_the_structures_mesh": 0.0, "parting_Cu1–C13_Å": 2.5, "bonded": "Cu to 2 Al and 1 Cu; C to 1 Al (×2); O to 2 Al; O to 1 Al"}, "after": {"eV_against_the_top_on_the_structures_mesh": -0.31, "parting_Cu1–C13_Å": 5.02, "bonded": "Cu to 4 Al and 2 Cu; C to 1 Al (×2); O to 2 Al; O to 1 Al"}}, "at_the_top": {"bonds_to_the_slab_Å": {"Cu1–Al(s)": [2.34, 2.53], "Cu1–Cu(s)": [2.72], "C2–Al(s)": [2.01], "O21–Al(s)": [1.91, 2.0], "C22–Al(s)": [2.07], "O26–Al(s)": [1.88]}, "own_bonds_Å": {"C2–C3": 1.35, "C3–C5": 1.51, "C5–C8": 1.55, "C8–C11": 1.51, "C11–C13": 1.35, "C13–C15": 1.5, "C2–C18": 1.51, "C15–C18": 1.54, "O21–C22": 1.47, "C22–C23": 1.48, "C23–C25": 1.35, "Cu1–O26": 2.21, "C25–O26": 1.35, "C25–C27": 1.51, "C27–F28": 1.36, "C27–F29": 1.35, "C27–F30": 1.37, "C22–C31": 1.51, "C31–F32": 1.36, "C31–F33": 1.38, "C31–F34": 1.36}, "bader_charge_e": -3.53, "bader_charges_e": {"Cu1": -0.18, "C2": -0.66, "C3": -0.07, "C5": 0.04, "C8": 0.05, "C11": -0.03, "C13": -0.1, "C15": 0.03, "C18": 0.04, "O21": -1.39, "C22": -0.08, "C23": -0.05, "C25": 0.58, "O26": -1.31, "C27": 1.7, "F28": -0.65, "F29": -0.63, "F30": -0.62, "C31": 1.68, "F32": -0.64, "F33": -0.68, "F34": -0.62}, "work_function_eV": {"clean": 4.06, "with_it": 3.99}, "d_band_centre_of_the_bonded_atoms_when_clean_eV": -3.83, "largest_move_of_a_slab_atom_Å": 0.72, "wavenumbers_cm-1": "29 36 45 53 57 63 68 80 84 90 103 116 130 144 153 158 162 166 197 203 232 243 248 255 287 315 316 333 350 371 383 405 456 478 481 487 512 537 554 572 621 639 644 667 686 726 728 767 772 814 818 830 835 855 872 902 933 954 980 989 1007 1018 1026 1048 1055 1075 1083 1095 1128 1144 1170 1176 1180 1212 1230 1249 1279 1298 1311 1325 1333 1338 1375 1378 1415 1429 1461 1588 1615 1640 2832 2837 2898 2900 2943 2950 2957 2964 2973 2996 3074 3103", "structure_Å": "Cu1 0.00 0.00 1.52; C2 -0.49 -3.65 2.41; C3 0.67 -3.45 3.06; H4 1.61 -3.71 2.54; C5 0.93 -2.89 4.44; H6 1.05 -3.73 5.16; H7 1.92 -2.41 4.41; C8 -0.09 -1.90 5.04; H9 -0.97 -2.45 5.40; H10 0.38 -1.46 5.93; C11 -0.57 -0.77 4.16; H12 -0.13 0.21 4.34; C13 -1.58 -0.84 3.27; H14 -1.97 0.11 2.86; C15 -2.43 -2.04 2.96; H16 -2.79 -1.92 1.91; H17 -3.35 -1.98 3.57; C18 -1.83 -3.45 3.08; H19 -2.57 -4.13 2.62; H20 -1.78 -3.75 4.14; O21 3.64 -2.96 1.41; C22 4.69 -2.09 1.97; C23 4.21 -0.98 2.81; H24 4.98 -0.51 3.43; C25 2.97 -0.46 2.85; O26 1.92 -0.91 2.14; C27 2.70 0.70 3.79; F28 1.73 1.53 3.31; F29 3.80 1.45 4.02; F30 2.25 0.28 5.01; C31 5.63 -2.93 2.82; F32 6.73 -2.22 3.18; F33 6.07 -4.06 2.18; F34 5.05 -3.38 3.97; Cu(s) -0.84 1.02 -0.86; Al(s) 1.51 1.30 -0.05; Al(s) -0.53 -1.46 -0.23; Al(s) -0.45 -4.22 0.48; Al(s) 3.98 -4.19 0.00; Al(s) 2.13 -1.94 0.58; Al(s) 5.27 -1.14 0.23"}}, "notes": ["Whatever has over nine atoms other than H is in a wider cell than the rest. Each energy is taken against its own cell's clean slab."], "doubts": ["Some of these results are doubtful; see the notes after them."], "notes_on_the_results": {"doubts": ["Cu(cyclo[CCH2CH2CHCHCH2CH2CH])(hfac)* moves an atom of the slab by 0.78 Å, so it doesn't simply lie on the face as that was cut.", "On a rigid slab the saddle has no imaginary mode, so its lowest one is left out of the rates."]}, "run_times": ["a search for a fragment's poses with the learned potential PET-MAD (144 atoms): 1,659 s on 16 vCPUs (AMD EPYC).", "a search for a step's saddles with the learned potential PET-MAD (144 atoms): 3,331 s on 16 vCPUs (AMD EPYC).", "rev-vdW-DF2 search for a saddle and its ends in our DFT code, with the learned potential PET-MAD choosing the steps, 2 runs (144 atoms): 282 to 2,058 s each on 16 vCPUs (AMD EPYC).", "rev-vdW-DF2 relaxation of a slab in our DFT code (110 atoms): 31 s on 16 vCPUs (AMD EPYC).", "rev-vdW-DF2 single point on a slab in our DFT code, with a search for lower electronic states, 3 runs (110 to 144 atoms): 26 to 293 s each on 16 vCPUs (AMD EPYC).", "r²SCAN+rVV10 single point on a slab in our DFT code, with a search for lower electronic states, 2 runs (110 to 144 atoms): 165 to 358 s each on 16 vCPUs (AMD EPYC).", "optB88-vdW single point on a slab in our DFT code, with a search for lower electronic states, 2 runs (110 to 144 atoms): 61 to 89 s each on 16 vCPUs (AMD EPYC).", "RPBE single point on a slab in our DFT code, with a search for lower electronic states, 2 runs (110 to 144 atoms): 47 to 237 s each on 16 vCPUs (AMD EPYC, Intel Xeon).", "searches for saddles and their ends with a learned potential, and not DFT (144 atoms): 59 s on one shared H100.", "rev-vdW-DF2 force constants of an adsorbate by finite differences in our DFT code, 6 runs (144 atoms): 719 to 2,069 s each on 16 vCPUs (AMD EPYC, Intel Xeon)."]}